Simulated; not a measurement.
{"formula": "AgInSe2", "space_group": "I-42d", "property": "point defect", "of": {"defect": "Yb on Ag's site"}, "method": {"name": "r²SCAN+rVV10 supercell at one k-point, searched from several starting structures in PBEsol, corrected for its size, and set against HSE06's band edges", "program": "VASP 6.6.1, with our DFT code for the band edges and the permittivity, and pydefect 0.10.1 for the correction", "known_error": "Levels of a 4f shell weren't checked against measurement, but in r²SCAN Eu's lay 1.1 and 2.9 eV nearer the valence band, in two crystals, than an empirical model of spectra puts them; formation energies were 0.5 eV off for Schottky and Frenkel pairs, nearly all in halides, and a like calculation of neutral oxygen vacancies was 0.8 eV off."}, "notes": ["Where Yb has a partly filled d or f shell, its levels are less sure, since r²SCAN misplaces such a shell. Spin–orbit coupling is left out, though it is strong in the f shell of Yb.", "The remaining notes are on the crystal's structure and ground state.", "r²SCAN+rVV10 puts Cu's and Ag's filled d levels too high, so such a compound's gap is typically 0.6 to 1.1 eV too narrow, and can close."], "caution": "Some of these results are doubtful; see the notes after them.", "values": {"host_band_gap_eV": 0.93, "stable_charges": [1, 0], "further_charges_may_be_stable": true, "transition_levels": [{"charges": "+1/0", "above_valence_band_eV": null, "below_conduction_band_eV": null}], "formation_energy_with_fermi_level_at_valence_band_top_eV": {"+2": 0.45, "+1": 0.32, "0": null}, "formation_energy_with_fermi_level_in_mid_gap_eV": 0.78, "growth_for_these_energies": {"favours_the_defect": "most", "chemical_potentials_from_elements_at_0_K_eV": {"Yb": -4.06, "Ag": 0.0}, "in_equilibrium_with": ["elemental Ag", "solid AgIn₃Se₅ (structure by analogy)", "solid Yb₃Se₄ (structure by analogy)"]}}, "structure": {"cell": {"a": 6.117, "c": 11.803}, "sites": [["Ag", "4a", 0, 0, 0], ["In", "4b", 0, 0, 0.5], ["Se", "8d", 0.2555, 0.25, 0.125]], "relaxed_in": "r²SCAN+rVV10", "starting_structure": "a measured one from the Crystallography Open Database"}, "ground_state": {"method": "r²SCAN+rVV10", "program": "our DFT code", "energy_above_hull_meV_per_atom": 0, "magnetic_order": "none"}, "notes_on_the_results": {"notes": ["Charges from +2 to −1 were calculated, in a supercell of 48 atoms whose images lie 11.3 Å apart. There, at one mean-value k-point, away from Γ, VASP relaxed ten defect structures with PBEsol, and then, with r²SCAN+rVV10, the best at each charge that the defect held. A relaxation stops, often at its first step in the second functional, once it is predicted to gain under 4 meV more in the first or 8 meV in the second, and that gain is counted. One that runs out of steps may have up to 50 meV left. The size correction (after Kumagai and Oba) uses a static permittivity of 10.5 to 11.1 by axis, from our DFT code's perturbation theory with r²SCAN. That functional gives this crystal a direct gap of only 0.41 eV, so the permittivity is a rough one, from a coarse k-mesh that avoids the points of high symmetry.", "Aligned by the mean electrostatic potential, HSE06's valence-band top lies 0.35 eV below r²SCAN+rVV10's, and its conduction-band bottom 0.24 eV above r²SCAN+rVV10's, whose gap is 0.35 eV with the supercell's settings. Unless it is said below, a deep level stays put while those edges move, so its depth changes by that edge's shift.", "The level (+1/0) isn't settled: at a charge of 0, not every starting structure settled in the search for a distortion that traps its electron. It isn't known whether the defect can turn negative.", "At a charge of +1, it has 4 Se at 2.76 Å, where Ag had 4 Se at 2.64 Å.", "These further numbers aren't settled. With a calculated band mass of 0.09 free-electron masses, a hydrogen-like model would bind the electron at a charge of 0 by roughly 0.011 eV.", "These numbers aren't settled, and are only for information. With the Fermi level at the valence-band top, the formation energy came out at 1.24 eV or less at a charge of 0 and 3.64 eV at −1. A bound isn't a run's energy, but that of the next charge with a weakly bound carrier added.", "At a charge of +2, where it isn't stable, the last carriers may be the band's own, which only so small a cell holds near the defect. Only the nearest neighbours are listed, so longer bonds may be left out."]}, "run_times": {"this_property": ["Our DFT code, r²SCAN single point, 2 runs (8 atoms): 8 s (75 k-points) and 14 s (200 k-points) on 4 vCPUs.", "Our DFT code, r²SCAN single point with band energies, 3 runs (8 atoms, 5×5×5 k-mesh): from 10 s (bands at 3 k-points) to 20 s (bands at 70 k-points) on 4 vCPUs (AMD EPYC), summing to 40 s.", "Our DFT code, HSE06 single point, 2 runs (8 atoms, 75 k-points): 35 to 37 s each on 16 vCPUs (AMD EPYC).", "Our DFT code, r²SCAN DFPT permittivity and Born charges with their ground state (8 atoms, 75 k-points): 2.3 min on 16 vCPUs (AMD EPYC).", "Our DFT code, r²SCAN DFPT Γ-point phonons with their ground state (8 atoms, 75 k-points): 11 min on 16 vCPUs (AMD EPYC).", "pydefect, finite-size charge corrections, 10 runs: 2 to 3 s each on 4 vCPUs, summing to 23 s.", "Its runs, timed or not, include those on the perfect crystal, and any on an element, but not those behind its hull of competing phases."]}}